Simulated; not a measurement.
{"formula": "Co3GeSb5", "space_group": "P2/m", "property": "plasma frequency and Fermi velocity", "method": {"name": "r²SCAN", "program": "The DFT code and BoltzTraP2 26.3.1", "known_error": "In our tests on 28 metals, its plasma frequencies missed the measured ones by 13% in the median and were mostly too high, most of all in the magnets Fe and FeSn, at 1.7 and 2.6 times the measured."}, "notes": ["BoltzTraP2 interpolated the bands from 436 irreducible k-points. The sums over the Fermi surface are at 300 K, without spin–orbit coupling. The plasma frequency is Drude's, unscreened. All electrons are taken to have one mean free path λ, which isn't calculated. Correlations that make electrons heavier are left out.", "These are the figures of the magnetic order that is given, and can change much with that order.", "The remaining notes are on the crystal's structure and ground state.", "r²SCAN puts the magnetic metals Cr, Fe and Co too low in energy beside many of their compounds, so one that has been made can seem unstable, most of all where that element is among its competing phases.", "r²SCAN can give a metal moments that are too large, or that the real one lacks, and can choose the wrong order."], "caution": "The crystal's structure or ground state is in some doubt; see the notes after the results.", "values": {"plasma_frequency_eV": 2.48, "rms_fermi_velocity_1e5_m_per_s": 6.39, "resistivity_times_mean_free_path_1e-16_ohm_m2": 52.9, "lowest_plasma_frequency_eV": 0.83, "highest_plasma_frequency_eV": 3.91, "resistivity_times_mean_free_path_along_best_axis_1e-16_ohm_m2": 21.7, "resistivity_times_mean_free_path_along_worst_axis_1e-16_ohm_m2": 452, "spin_polarisation_of_current_percent": 21}, "structure": {"cell": {"a": 5.632, "b": 3.235, "c": 19.17, "beta": 90.29}, "sites": [["Co", "1a", 0, 0, 0], ["Co", "1h", 0.5, 0.5, 0.5], ["Co", "2m", 0.0062, 0, 0.67], ["Co", "2n", 0.4912, 0.5, 0.8322], ["Ge", "2m", 0.1988, 0, 0.7858], ["Sb", "2m", 0.1822, 0, 0.1238], ["Sb", "2m", 0.194, 0, 0.4523], ["Sb", "2n", 0.3022, 0.5, 0.2833], ["Sb", "2n", 0.3061, 0.5, 0.9513], ["Sb", "2n", 0.3105, 0.5, 0.6206]], "relaxed_in": "r²SCAN", "starting_structure": "a calculated one from the Alexandria database"}, "ground_state": {"method": "r²SCAN", "program": "dft", "energy_above_hull_meV_per_atom": 99, "magnetic_order": "ferrimagnetic", "kind_of_order_is_decided_in_this_method": false}, "notes_on_the_results": {"notes": ["The plasma frequency is 3.91 eV along b, 1.57 along a and 0.83 normal to the ab plane, with a root mean square of 2.48.", "The resistivity times λ is 21.7 × 10⁻¹⁶ Ω m² along b, 120 along a and 452 along c, with a harmonic mean of 52.9.", "The mean plasma frequency is 1.93 eV for the majority spin and 1.55 eV for the minority spin, which add in squares. In these sums the two spins have 0.06 and 0.05 states per eV and atom, with root-mean-square velocities of 6.86 and 5.83 × 10⁵ m/s. With one relaxation time, the current's spin polarisation is 21%, in favour of the majority spin.", "The remaining notes are on the crystal's structure and ground state.", "The magnetic order is undecided, since the lowest states are too close to rank with confidence."]}, "run_times": {"this_property": ["r²SCAN single point with band energies, 6 runs (18 atoms, 264 k-points, spin-polarised): from 98 s (bands at 60 k-points) to 7.3 min (bands at 218 k-points) on 16 vCPUs (Intel Xeon), summing to 19 min.", "BoltzTraP2, band interpolation and Boltzmann transport, 3 runs (18 atoms): from 5 s (21 bands, 436 irreducible k-points) to 7 s (20 bands, 60 irreducible k-points) on 4 vCPUs (AMD EPYC), summing to 18 s.", "Together these used 5.2 vCPU-hours."]}}